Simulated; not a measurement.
{"material": "amorphous Zr₄₁Hf₃₃La₂₆ oxynitride with 14% N", "family": "amorphous high-κ oxides", "design": {"base": "Zr", "second": "Hf", "second_percent": 33, "third": "La", "third_percent": 26, "fourth": null, "fourth_percent": 0, "nitrogen": 14}, "nominal_atomic_percent": {"Hf": 12.01, "La": 9.46, "N": 8.9, "O": 54.7, "Zr": 14.92}, "method": "One cell of this glass, which learned potentials quenched from the melt and DFT then relaxed. One cell's values scatter about the glass's. Springs kept the hot anions from pairing. So fast a quench leaves more disorder than a real glass has, and the composition may really crystallise or unmix. VASP then calculated the cells in r²SCAN+rVV10 at one k-point, without spin. A cell counts as relaxed if no force is over 0.15 eV/Å. A learned potential proposes how the ions follow a strain or a field, and directions in which it slides are pinned. That can leave one cell's modulus a fifth too high. The moduli are Voigt's averages, an upper bound. Neighbours are counted within 1.32 times the cation's usual distance to its three nearest anions, and their means are over the cations. The mean bond length averages each kind of bond's median. The formation energy is from the elements' crystals and molecules, whose runs had their own cutoff and k-meshes, with no correction. The electrons' responses are plain r²SCAN's. The spectrum is of independent electrons on a finer mesh, with the empty bands raised by HSE06's shift. Tauc's line is fitted where α is 30,000 to 200,000 per cm, and no gap is given where it ends well below the cells' lowest transitions. The index is at 633 nm, from ε∞ in a finite field, with that spectrum's dispersion.", "check_against_measurements": {"summary": "Against measurements on dense films and bulk glasses of oxides and oxynitrides, this method's mean error, and its root-mean-square error in a change, were: density 1% low and 5% (45 cases); Young's modulus 18% low and 21% (29 cases); index 1% high and 3% (34 cases); dielectric constant κ 3% low and 37% (76 cases); Tauc gap 13% low and 23% (31 cases, and 1 with no value). Over amorphous materials of all sorts, they were 1% high and 2% for 50 bond lengths, and 1% high and 13% for 53 coordination numbers. No formation energy or thermal conductivity was compared.", "properties": {"density": {"bar": "met", "least_change_taken_as_resolved": "12%"}, "Young's modulus": {"bar": "missed, with an error in a change of 21% (23% among films), against a bar of 11% and 64% for predicting no change", "least_change_taken_as_resolved": "26%"}, "refractive index": {"bar": "missed, with an error in a change of 4.1% among films, against a bar of 3.5% and 19% for predicting no change", "least_change_taken_as_resolved": "7%"}, "dielectric constant κ": {"bar": "missed, with an error in a change of 37% (45% among films), against a bar of 15% and 90% for predicting no change", "least_change_taken_as_resolved": "57%"}, "Tauc gap": {"bar": "missed, with an error in a change of 23%, against a bar of 9% and 39% for predicting no change", "least_change_taken_as_resolved": "26%"}, "mean bond length": {"bar": "missed, with an error in a change of 2.7% among films, against a bar of 2% and 22% for predicting no change", "least_change_taken_as_resolved": "4%"}, "mean coordination number": {"bar": "missed, with an error in a change of 13% (15% among films), against a bar of 10% and 69% for predicting no change", "least_change_taken_as_resolved": "17%"}}}, "known_limit": "In the comparison with measurements, five of nine films with much La or Zr had a calculated κ of 1.6 to 1.8 times the measured one, though two of LaLuO₃ had a third too little. So a rise in κ that comes from adding either may not be real.", "atoms_in_the_cell": {"Hf": 12, "La": 9, "N": 9, "O": 54, "Zr": 15}, "density_g_per_cm3": 7.255, "youngs_modulus_gpa": 139.495, "mean_coordination": 6.583, "mean_bond_length_angstrom": 2.238, "formation_energy_ev_per_atom": -3.424, "static_dielectric_constant": 25.1, "refractive_index": 2.266, "tauc_gap_ev": 3.758, "bulk_modulus_gpa": 124.804, "shear_modulus_gpa": 53.092, "electronic_dielectric_constant": 4.912, "hse06_gap_between_levels_at_gamma_ev": 3.815, "failures": [], "structure_from_the_learned_potential": {"cubic_cell_side_angstrom": 11.071, "positions_angstrom": {"Hf": [[6.207, 10.068, 7.886], [0.728, 6.26, 8.697], [0.249, 0.34, 7.828], [1.241, 8.937, 5.488], [6.221, 6.461, 8.58], [1.012, 0.954, 4.879], [4.395, 0.516, 3.494], [8.849, 4.18, 3.682], [6.771, 2.103, 2.124], [7.931, 10.16, 1.924], [7.763, 7.884, 10.741], [6.174, 9.397, 4.379]], "La": [[9.072, 7.916, 7.18], [1.151, 4.289, 2.247], [8.234, 1.016, 5.515], [0.327, 9.006, 10.875], [9.695, 3.543, 7.606], [8.663, 4.516, 11.046], [9.731, 7.495, 3.105], [6.089, 6.233, 2.404], [4.873, 10.446, 0.108]], "N": [[2.208, 7.359, 4.428], [4.286, 10.696, 8.45], [6.169, 4.287, 8.043], [6.453, 0.043, 3.026], [8.175, 1.029, 0.99], [0.731, 1.752, 3.007], [8.219, 3.6, 5.646], [9.0, 9.542, 0.075], [3.816, 2.819, 9.394]], "O": [[6.368, 1.134, 7.365], [10.506, 1.812, 6.062], [3.001, 1.514, 4.598], [10.602, 5.322, 3.881], [10.59, 5.622, 7.002], [4.979, 4.928, 0.667], [3.725, 7.144, 1.711], [7.889, 5.865, 4.075], [1.84, 2.483, 0.448], [3.301, 3.706, 2.484], [9.538, 10.72, 3.094], [7.236, 6.568, 6.763], [8.464, 6.627, 1.139], [3.79, 1.063, 1.587], [9.418, 10.962, 8.283], [7.274, 8.544, 8.775], [4.02, 5.41, 6.076], [6.521, 9.003, 0.89], [4.993, 8.165, 7.501], [8.105, 6.137, 9.453], [1.324, 10.046, 8.836], [1.924, 1.028, 6.818], [1.728, 7.213, 7.057], [5.006, 10.87, 5.417], [6.768, 0.027, 9.667], [8.443, 2.127, 3.485], [5.489, 4.793, 4.153], [5.345, 7.59, 4.556], [1.858, 4.303, 4.691], [0.659, 7.815, 1.877], [4.042, 8.615, 10.255], [10.967, 0.483, 0.533], [1.599, 10.209, 3.921], [1.939, 7.36, 9.868], [10.427, 7.672, 9.03], [4.197, 6.044, 8.825], [2.266, 9.913, 1.046], [0.196, 2.062, 8.878], [9.995, 3.584, 1.813], [10.923, 4.668, 9.774], [4.329, 2.832, 6.368], [2.962, 9.357, 6.393], [5.938, 6.893, 10.584], [7.321, 9.745, 6.097], [5.339, 2.325, 3.573], [10.646, 7.722, 5.288], [11.048, 10.42, 6.023], [2.475, 4.84, 10.963], [8.212, 2.55, 9.434], [5.855, 2.304, 0.231], [4.281, 9.582, 3.113], [7.687, 8.61, 3.328], [7.407, 4.06, 2.084], [1.878, 4.531, 8.022]], "Zr": [[3.84, 3.668, 4.459], [6.695, 4.899, 5.808], [3.983, 3.241, 0.526], [8.711, 0.287, 10.192], [0.873, 5.887, 5.436], [2.532, 8.456, 2.595], [3.807, 6.522, 10.832], [3.974, 4.253, 7.872], [9.906, 1.429, 2.132], [3.1, 8.962, 8.511], [6.222, 2.364, 9.035], [1.564, 3.335, 9.667], [3.874, 7.374, 5.839], [1.7, 0.759, 1.48], [3.93, 0.853, 6.776]]}}, "structure_relaxed_by_dft": {"cubic_cell_side_angstrom": 10.959, "positions_angstrom": {"Hf": [[6.06, 9.918, 7.781], [0.677, 6.043, 8.727], [0.088, 0.444, 7.686], [1.225, 9.32, 5.049], [6.241, 6.326, 8.483], [0.995, 2.096, 5.215], [4.201, 0.254, 3.709], [8.732, 4.109, 3.572], [6.622, 1.938, 2.106], [7.838, 9.967, 1.75], [8.001, 7.702, 10.469], [6.305, 9.219, 4.398]], "La": [[9.111, 8.101, 7.179], [1.068, 4.315, 2.073], [7.112, 1.436, 5.429], [0.385, 9.054, 10.648], [8.862, 4.08, 7.518], [8.601, 4.251, 0.015], [9.715, 7.475, 3.025], [6.163, 6.329, 2.043], [4.801, 10.223, 10.951]], "N": [[2.095, 7.326, 4.271], [4.128, 10.47, 8.436], [6.11, 4.207, 8.108], [6.305, 10.866, 3.002], [8.126, 1.014, 1.012], [0.69, 1.852, 3.201], [7.785, 3.766, 5.414], [8.974, 9.491, 10.939], [3.83, 2.679, 9.206]], "O": [[5.991, 1.158, 7.457], [10.355, 2.31, 6.471], [2.915, 1.343, 4.934], [10.519, 5.29, 3.891], [10.479, 5.827, 6.994], [4.828, 4.801, 0.642], [3.879, 7.156, 1.57], [7.851, 5.893, 3.814], [1.845, 2.28, 0.349], [3.131, 3.505, 2.487], [9.522, 10.235, 2.922], [7.454, 6.429, 6.752], [8.593, 6.495, 1.061], [3.864, 0.966, 1.775], [9.305, 10.512, 8.109], [7.158, 8.366, 8.655], [4.227, 5.452, 5.897], [6.552, 8.747, 0.717], [4.907, 8.135, 7.22], [8.152, 5.843, 9.254], [1.18, 9.812, 8.407], [1.842, 1.652, 7.467], [1.958, 6.964, 7.027], [5.071, 10.799, 5.578], [6.747, 0.014, 9.53], [8.319, 2.015, 3.511], [5.297, 4.818, 3.678], [5.691, 7.296, 4.66], [1.785, 4.065, 4.971], [0.749, 7.64, 1.689], [4.123, 8.349, 9.978], [0.033, 0.336, 0.838], [1.986, 10.192, 3.388], [1.91, 7.276, 9.741], [10.174, 7.469, 9.248], [4.187, 6.044, 8.654], [2.446, 9.802, 0.862], [10.771, 1.544, 9.346], [9.919, 3.474, 1.83], [10.784, 4.397, 9.653], [4.369, 2.877, 6.277], [2.807, 9.325, 6.178], [6.085, 6.586, 10.482], [7.35, 9.69, 6.092], [5.315, 2.122, 3.836], [10.633, 7.996, 5.262], [0.404, 0.048, 5.679], [2.37, 4.706, 10.813], [8.104, 2.495, 9.346], [5.719, 2.202, 0.276], [4.298, 9.116, 3.677], [7.603, 8.418, 3.149], [7.307, 3.909, 2.042], [1.857, 4.43, 8.021]], "Zr": [[3.907, 3.637, 4.37], [6.487, 5.377, 5.322], [3.827, 3.132, 0.484], [8.725, 0.426, 9.987], [0.911, 5.984, 5.459], [2.527, 8.311, 2.384], [3.774, 6.349, 10.637], [3.937, 4.251, 7.734], [9.841, 1.207, 2.352], [2.992, 8.651, 8.3], [6.025, 2.358, 9.107], [1.4, 2.925, 9.366], [3.843, 7.484, 5.498], [1.772, 0.696, 1.709], [3.785, 0.965, 6.991]]}}, "run_times": ["melt and quench on the learned potential PET-MAD-S 1.6 (with VASP's single points, to correct its pressure), 6 runs (96 to 99 atoms): 6,823 to 12,526 s each on 4 vCPUs (AMD EPYC).", "r²SCAN+rVV10 relaxation in VASP, 6 runs (96 to 99 atoms): 544 to 7,001 s each on 16 vCPUs (AMD EPYC, Intel Xeon).", "r²SCAN response to a field in VASP, 4 runs (96 to 99 atoms): 2,256 to 4,240 s each on 16 vCPUs (AMD EPYC).", "r²SCAN+rVV10 force constants in VASP, 4 runs (96 to 99 atoms): 776 to 1,279 s each on 16 vCPUs (AMD EPYC, Intel Xeon).", "r²SCAN+rVV10 elastic constants in VASP, 6 runs (96 to 99 atoms): 1,203 to 4,761 s each on 16 vCPUs (AMD EPYC).", "HSE06 levels in VASP, 4 runs (96 to 99 atoms): 362 to 637 s each on 16 vCPUs (AMD EPYC).", "r²SCAN optical spectrum in VASP, 4 runs (96 to 99 atoms): 834 to 1,694 s each on 16 vCPUs (AMD EPYC)."]}